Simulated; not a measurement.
{"formula": "Ni2CuAl", "space_group": "P4/mmm", "property": "optical response and colour of a metal", "method": {"name": "r²SCAN", "program": "dft", "known_error": "In our tests on 21 metals, its reflectance near 633 nm missed the measured one by 4 percentage points in the median, but by 19 to 28 in copper, TiN and AuAl₂, and in an earlier test by 38 in VN."}, "notes": ["The spectrum is that of independent particles, without local fields or spin–orbit coupling. The free electrons' damping isn't calculated, but taken as 0.1 eV. The transitions between bands are smeared by 0.1 eV, and their lifetimes, which would smooth peaks and dips, are left out.", "A reflectance is a flat surface's at normal incidence, and the colour is that of its mirror reflection in daylight. They and ε are means over polarisations. The film is free-standing and has that mean ε, and the sunlight is AM1.5G. The sphere is far smaller than the wavelength, and a value for a range is a mean over photon energy.", "r²SCAN puts the filled d bands of Cu too high, so any transitions from them begin too low, in a true metal by some tenths of an eV.", "The lowest plasmon is taken as the first energy at which ε₁ rises through zero with an ε₂ under 2, or under 5 if that zero is sharp. The strongest peak of energy loss can lie far higher. Over 8 eV ε₁ often grazes zero, so the plasmon can be many eV wide, and another zero could have counted. Its energy hasn't been tested against measurement."], "values": {"unscreened_plasma_energy_of_free_electrons_eV": 4.08, "least_unscreened_plasma_energy_over_polarisations_eV": 3.53, "polarisation_of_plasmon_and_onset": "along c", "lowest_plasmon_eV": 16.53, "interband_onset_eV": null, "reflectance_percent": {"450 nm": 54, "550 nm": 59, "633 nm": 63, "650 nm": 64}, "permittivity_at_633_nm": {"ε1": -9.0, "ε2": 18}, "interband_ε2": {"0.5 eV": 37, "0.75 eV": 65, "1 eV": 66, "1.25 eV": 44, "1.5 eV": 32, "2 eV": 17, "3 eV": 10, "5 eV": 7.3}, "plasmonic_quality_−ε1/ε2_at_633_nm": 0.5, "colour_CIELAB": {"L*": 81, "a*": 2, "b*": 4, "C*": 5}, "sunlight_absorbed_by_an_opaque_piece_percent": 36, "daylight_through_a_10_nm_film_percent": 27, "width_of_hyperbolic_range_eV": 0.0, "absorption_of_a_small_sphere_in_water_um2_per_um3": {"400 to 700 nm": 19, "700 to 1350 nm": 3.7}, "mean_interband_ε2_from_800_to_2500_nm": 51}, "structure": {"cell": {"a": 3.667, "c": 3.332}, "sites": [["Ni", "2e", 0, 0.5, 0.5], ["Cu", "1a", 0, 0, 0], ["Al", "1c", 0.5, 0.5, 0]], "relaxed_in": "r²SCAN", "starting_structure": "a calculated one from the Open Quantum Materials Database"}, "ground_state": {"method": "r²SCAN", "program": "dft", "energy_above_hull_meV_per_atom": 0, "magnetic_order": "none"}, "notes_on_the_results": {"notes": ["The DFT code found the electrons' ground state again for the spectrum, with its own PAW datasets, at the structure that an earlier build had relaxed. The spectrum's ε₁ includes, at each photon energy, the part from the empty bands above those that are summed, and from the atoms' cores where their datasets allow that.", "The free electrons' plasma energy is 4.08 eV (3.5 across c and 5.0 along c). The plasmon is given for light polarised along c, where the crystal conducts best. That polarisation's ε₁ first rises through zero at 0.55 eV, but with an ε₂ of 65 that is too damped to count as a plasmon. The lowest zero that is sharp, or has little loss, is the plasmon at 16.53 eV.", "Up to 8 eV, the mean ε₂ of the transitions between bands has local peaks of 66 at 0.9 eV and 8.8 at 4.6 eV. For light polarised along c, the ε₂ of the transitions between bands is already over 1 at 0.3 eV, the lowest energy that is looked at, so no onset is given. A clear window, in which it stays under 1 just above the plasmon, is looked for only where the plasmon lies under 5 eV.", "At 633 nm, by axis, ε is −5.8 + 18i across c and −15 + 18i along c. Depending on the polarisation, it reflects 59% across c and 72% along c, a contrast of 12 points by the unrounded values.", "The absorption of a small sphere of it in water has no strong, clear peak between 0.5 and 5 eV, but rises to 61 μm² per μm³ by 5 eV. The sphere's plasmon needs ε₁ near −3.5 and a small ε₂.", "From 4.61 eV to 5.11 eV, ε₁ is negative for one polarisation and positive for another, and that is the widest of several such stretches. But to count as hyperbolic it has to be larger in size than ε₂ in both, and no such range is 0.05 eV wide. Within that stretch it comes nearest at 4.73 eV, where ε is −0.39 + 8.4i across c and 0.40 + 8.2i along c.", "ε₁ only grazes zero at the plasmon of 16.53 eV, so a small change in ε₁ would remove that crossing. At energies just above the plasmon it stays under 0.04, and it turns negative again at 16.87 eV. Its widest positive stretch after that is from 18.54 eV to the spectrum's end, at 24.00 eV."]}, "run_times": {"this_property": ["r²SCAN single point with independent-particle optics (4 atoms, 1,296 k-points, 28 empty bands, k·p interpolation between 648 of the k-points): 29 s on 16 vCPUs (Intel Xeon)."]}}